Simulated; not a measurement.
{"material": "P4/nmm HfSiS(001) on P6₃/mcm Ti₅Si₃(10-10)", "family": "joints between two conductors", "design": {"substrate": "Ti5Si3", "film": "HfSiS", "fit": 1}, "method": "One abrupt interface between two stoichiometric slabs in vacuum, at 0 K, with the film strained to the substrate. Indices are on the axes of each space group's standard setting. Each crystal was relaxed beforehand in r²SCAN+rVV10 in VASP. The learned potential PET-MAD ranked its faces and endings, and with D3 chose the arrangement, and but for magnetic metals and some other magnets set the film's thinning and inner displacements and each slab's far face, which DFT holds as they are. r²SCAN+rVV10 in our DFT code (PAW, 480 eV, dipole correction) relaxed up to 6 Å on each side of the interface, and the same atoms of each slab alone, for up to three pairs of endings. The values are those of the pair with the highest work of separation less the cost of its two cuts, which is the potential's less what the bare slabs gain in DFT.", "check_against_measurements": {"summary": "The works were compared with published values for 30 pairs. The 6 pairs of solid elements, whose values rest on estimated surface energies, were 0.27 J/m² off (root mean square), but the 24 of a metal on a carbide, nitride or boride, mostly measured as liquid drops and then raised by 28% (the median by which the solid metals' calculated surface energies exceed their liquids' measured surface tensions), were 1.3 J/m² too high on average, and their differences hardly beat predicting none (1.15 against 1.26 J/m²). The work functions of 41 faces, nearly all of elements, were 0.31 eV off, and 0.11 eV too low on average. Works between other compounds, and the distance, are unchecked. About a fifth of the library was added after this comparison: most of its magnets, ordered alloys and semimetals, every crystal of over 24 atoms, and those with Pr, Nd or a noble gas.", "properties": {"work of separation": {"bar": "missed, with an error in a change of 1.18 J/m², against a bar of 0.45 and 1.44 for predicting no change", "least_change_taken_as_resolved": "1.45 J/m²"}, "contact potential": {"bar": "missed, with an error in a change of 0.41 eV, against a bar of 0.30 and 0.82 for predicting no change", "least_change_taken_as_resolved": "0.45 eV"}}}, "warnings": ["Nothing tests how far the two crystals would react in time, or whether this interface could be grown. Other faces, endings or oxygen contents can give very different values."], "caution": "Some of these results are doubtful; see the notes after them.", "substrate": {"formula": "Ti5Si3", "space_group": "P6_3/mcm", "lattice_lengths_A": [7.44, 7.44, 5.104], "face": "(10-10)", "cells_in_the_ending": 1, "outer_planes_before_relaxing": "Ti₂, Ti₂ at 0.5 Å, Si₂ at 0.9 Å, Si₂ at 2.3 Å", "on_the_relaxed_bare_face": "each element's outermost atom lies at a depth of 0.0 Å for Ti and 0.6 Å for Si", "bare_work_function_eV": 3.64}, "film": {"formula": "HfSiS", "space_group": "P4/nmm", "lattice_lengths_A": [3.515, 3.515, 7.999], "face": "(001)", "cells_in_the_ending": 1, "outer_planes_before_relaxing": "S, Hf at 0.9 Å", "on_the_relaxed_bare_face": "each element's outermost atom lies at a depth of 0.0 Å for S, 1.0 Å for Hf and 3.1 Å for Si", "note": "The lattice lengths are the unstrained crystal's, and the bare levels the strained film's.", "bare_work_function_eV": 4.78}, "fit": "6 cells of HfSiS(001) on 2 of Ti₅Si₃(10-10), with [110] along [0001], in 75.9 Å² and 136 atoms; the film is strained by +2.7% and −0.2% in the plane and −0.6% along its normal", "values": {"work_of_separation_J_per_m2": 2.65, "shortest_distance_across_A": 2.46, "contact_potential_eV": 1.14}, "standard_errors": {}, "definitions": {"work_of_separation_J_per_m2": "The energy to part the interface into two relaxed slabs, with the film still strained.", "shortest_distance_across_A": "The shortest distance between an atom of the substrate and one of the film.", "contact_potential_eV": "The film's work function less the substrate's, on the bare faces that join."}, "search": ["the learned potential PET-MAD, with D3's dispersion, relaxed 30 placings of 3 pairs of endings, and has a work of separation of 2.76 J/m² for this one", "Ti₅Si₃ ends, before relaxing and in one cell of its face, in Ti₂, Ti₂ at 0.5 Å, Si₂ at 0.9 Å, Si₂ at 2.3 Å", "HfSiS ends, before relaxing and in one cell of its face, in S, Hf at 0.9 Å"], "other_endings": ["in the same DFT with Ti₅Si₃ ending in Si₂, Ti₂ at 0.4 Å, Ti₂ at 0.9 Å, Ti₂Si₂ at 2.5 Å, which ranks 1.22 J/m² behind: contact potential +0.12 eV and work of separation 1.41 J/m², with a bare work function of 4.67 eV for Ti₅Si₃ and S–Si nearest across (its joined cell's furthest atom, of Si, moved 0.29 Å)", "in the same DFT with Ti₅Si₃ ending in Ti₂Si₂, Ti₂ at 1.6 Å, Ti₂ at 2.1 Å, Si₂ at 2.5 Å, which ranks 1.26 J/m² behind: contact potential +0.82 eV and work of separation 1.39 J/m², with a bare work function of 3.96 eV for Ti₅Si₃ and S–Ti nearest across (its joined cell's furthest atom, of S, moved 0.22 Å)"], "bonding": "shortest distance across 2.46 Å (S–Ti, the film's atom first); contacts within 1.17 times their covalent radii and 0.7 Å of both atoms' shortest: S–Ti 15.8 per nm² at 2.46–2.57 Å", "structure": {"cell_A": [[5.104, 0.0, 0.0], [0.0, 14.88, 0.0], [0.0, 0.0, 40.32]], "symbols": "Ti Ti Si Si Ti Ti Ti Ti Si Si Si Si Ti Ti Ti Ti Ti Ti Si Si Ti Ti Ti Ti Si Si Si Si Ti Ti Ti Ti Ti Ti Si Si Ti Ti Ti Ti Si Si Si Si Ti Ti Ti Ti Ti Ti Si Si Ti Ti Ti Ti Si Si Si Si Ti Ti Ti Ti S Hf Si Si Hf S S Hf Si Si Hf S S Hf Si Si Hf S S Hf Si Si Hf S S Hf Si Si Hf S S Hf Si Si Hf S S Hf Si Si Hf S S Hf Si Si Hf S S Hf Si Si Hf S S Hf Si Si Hf S S Hf Si Si Hf S S Hf Si Si Hf S", "substrate_atoms": 64, "positions_from_the_learned_potential_A": [[3.82, 1.92, 6.77], [1.28, 5.53, 6.77], [3.84, 4.53, 6.67], [1.26, 2.92, 6.67], [3.83, 6.5, 8.25], [1.27, 0.94, 8.25], [5.1, 3.72, 8.82], [2.55, 3.72, 8.81], [1.28, 5.99, 9.2], [3.83, 1.45, 9.2], [3.83, 5.18, 10.58], [1.28, 2.25, 10.58], [5.1, 7.44, 10.97], [2.55, 7.44, 10.97], [1.28, 4.65, 11.48], [3.83, 2.79, 11.48], [3.82, 5.58, 13.09], [1.27, 1.86, 13.09], [3.83, 0.8, 13.09], [1.28, 6.64, 13.09], [3.81, 2.81, 14.65], [1.26, 4.63, 14.65], [5.1, 14.88, 15.23], [2.55, 0.0, 15.21], [1.26, 2.27, 15.6], [3.82, 5.17, 15.6], [3.77, 1.47, 16.93], [1.22, 5.97, 16.93], [5.07, 3.68, 17.39], [2.52, 3.75, 17.39], [1.23, 0.99, 17.84], [3.79, 6.45, 17.84], [3.82, 9.36, 6.77], [1.28, 12.97, 6.77], [3.84, 11.97, 6.67], [1.26, 10.36, 6.67], [3.83, 13.94, 8.25], [1.27, 8.38, 8.25], [5.1, 11.16, 8.82], [2.55, 11.16, 8.81], [1.28, 13.43, 9.2], [3.83, 8.89, 9.2], [3.83, 12.62, 10.58], [1.28, 9.69, 10.58], [5.1, 0.0, 10.97], [2.55, 0.0, 10.97], [1.28, 12.09, 11.48], [3.83, 10.23, 11.48], [3.83, 13.02, 13.09], [1.28, 9.3, 13.09], [3.83, 8.24, 13.09], [1.27, 14.08, 13.09], [3.84, 10.25, 14.65], [1.28, 12.07, 14.65], [5.1, 7.44, 15.21], [2.55, 7.44, 15.23], [1.28, 9.71, 15.6], [3.83, 12.61, 15.6], [3.89, 8.91, 16.93], [1.34, 13.41, 16.93], [0.03, 11.2, 17.38], [2.58, 11.12, 17.39], [1.32, 8.43, 17.84], [3.87, 13.89, 17.84], [2.55, 2.48, 33.65], [2.56, 14.88, 32.69], [1.28, 1.24, 30.58], [3.83, 1.24, 30.58], [2.56, 2.48, 28.46], [2.56, 14.88, 27.59], [2.56, 2.48, 25.67], [2.56, 14.88, 24.79], [1.29, 1.24, 22.66], [3.84, 1.24, 22.68], [2.6, 2.49, 20.56], [2.55, 14.88, 19.67], [2.55, 7.44, 33.65], [2.56, 4.96, 32.69], [1.28, 6.2, 30.58], [3.83, 6.2, 30.58], [2.56, 7.44, 28.46], [2.56, 4.96, 27.59], [2.56, 7.44, 25.67], [2.56, 4.96, 24.79], [1.29, 6.19, 22.68], [3.84, 6.19, 22.66], [2.55, 7.44, 20.58], [2.67, 4.94, 19.57], [0.0, 4.96, 33.65], [0.0, 2.48, 32.69], [3.83, 3.72, 30.58], [1.28, 3.72, 30.58], [0.0, 4.96, 28.46], [0.0, 2.48, 27.59], [0.0, 4.96, 25.67], [0.0, 2.48, 24.79], [3.86, 3.72, 22.67], [1.31, 3.72, 22.67], [0.05, 4.94, 20.56], [0.12, 2.5, 19.57], [2.55, 12.4, 33.65], [2.56, 9.92, 32.69], [1.28, 11.16, 30.58], [3.83, 11.16, 30.58], [2.56, 12.4, 28.46], [2.56, 9.92, 27.59], [2.56, 12.4, 25.67], [2.56, 9.92, 24.79], [1.25, 11.15, 22.67], [3.8, 11.16, 22.67], [2.51, 12.38, 20.56], [2.44, 9.94, 19.57], [0.0, 9.92, 33.65], [0.0, 7.44, 32.69], [3.83, 8.68, 30.58], [1.28, 8.68, 30.58], [0.0, 9.92, 28.46], [0.0, 7.44, 27.59], [0.0, 9.92, 25.67], [0.0, 7.44, 24.79], [3.82, 8.68, 22.68], [1.27, 8.68, 22.66], [5.06, 9.93, 20.56], [0.0, 7.44, 19.67], [0.0, 14.88, 33.65], [0.0, 12.4, 32.69], [3.83, 13.64, 30.58], [1.28, 13.64, 30.58], [0.0, 14.88, 28.46], [0.0, 12.4, 27.59], [0.0, 14.88, 25.67], [0.0, 12.4, 24.79], [3.82, 13.63, 22.66], [1.27, 13.63, 22.68], [0.0, 14.88, 20.58], [5.0, 12.38, 19.57]], "relaxed_positions_A": [[3.82, 1.92, 6.77], [1.28, 5.53, 6.77], [3.84, 4.53, 6.67], [1.26, 2.92, 6.67], [3.83, 6.5, 8.25], [1.27, 0.94, 8.25], [5.1, 3.72, 8.82], [2.55, 3.72, 8.81], [1.28, 5.99, 9.2], [3.83, 1.45, 9.2], [3.83, 5.18, 10.58], [1.28, 2.25, 10.58], [5.1, 7.44, 10.97], [2.55, 7.44, 10.97], [1.28, 4.65, 11.48], [3.83, 2.79, 11.48], [3.83, 5.57, 13.11], [1.27, 1.87, 13.11], [3.83, 0.8, 13.1], [1.28, 6.64, 13.1], [3.82, 2.81, 14.67], [1.27, 4.63, 14.67], [5.1, 14.88, 15.26], [2.55, 0.0, 15.24], [1.27, 2.28, 15.63], [3.82, 5.16, 15.63], [3.76, 1.48, 16.97], [1.21, 5.96, 16.96], [5.06, 3.67, 17.47], [2.51, 3.77, 17.46], [1.25, 1.0, 17.88], [3.8, 6.44, 17.88], [3.82, 9.36, 6.77], [1.28, 12.97, 6.77], [3.84, 11.97, 6.67], [1.26, 10.36, 6.67], [3.83, 13.94, 8.25], [1.27, 8.38, 8.25], [5.1, 11.16, 8.82], [2.55, 11.16, 8.81], [1.28, 13.43, 9.2], [3.83, 8.89, 9.2], [3.83, 12.62, 10.58], [1.28, 9.69, 10.58], [5.1, 0.0, 10.97], [2.55, 0.0, 10.97], [1.28, 12.09, 11.48], [3.83, 10.23, 11.48], [3.83, 13.01, 13.11], [1.28, 9.31, 13.11], [3.82, 8.24, 13.1], [1.27, 14.08, 13.1], [3.83, 10.25, 14.67], [1.28, 12.07, 14.67], [5.1, 7.44, 15.24], [2.55, 7.44, 15.26], [1.28, 9.72, 15.63], [3.83, 12.6, 15.63], [3.9, 8.92, 16.96], [1.35, 13.4, 16.96], [0.04, 11.21, 17.46], [2.59, 11.11, 17.47], [1.3, 8.44, 17.88], [3.85, 13.88, 17.88], [2.55, 2.48, 33.78], [2.55, 14.88, 32.81], [1.28, 1.24, 30.7], [3.83, 1.24, 30.7], [2.56, 2.48, 28.58], [2.56, 14.88, 27.71], [2.55, 2.48, 25.79], [2.55, 14.88, 24.91], [1.29, 1.24, 22.76], [3.84, 1.24, 22.77], [2.6, 2.49, 20.65], [2.55, 14.88, 19.71], [2.55, 7.44, 33.78], [2.55, 4.96, 32.81], [1.28, 6.2, 30.7], [3.83, 6.2, 30.7], [2.56, 7.44, 28.58], [2.56, 4.96, 27.71], [2.55, 7.44, 25.79], [2.55, 4.96, 24.91], [1.29, 6.2, 22.77], [3.84, 6.2, 22.76], [2.55, 7.44, 20.66], [2.68, 4.95, 19.64], [0.0, 4.96, 33.78], [0.0, 2.48, 32.81], [3.83, 3.72, 30.7], [1.28, 3.72, 30.7], [0.0, 4.96, 28.58], [0.0, 2.48, 27.71], [0.0, 4.96, 25.79], [0.0, 2.48, 24.91], [3.86, 3.72, 22.76], [1.31, 3.72, 22.76], [0.04, 4.95, 20.65], [0.12, 2.49, 19.64], [2.55, 12.4, 33.78], [2.55, 9.92, 32.81], [1.28, 11.16, 30.7], [3.83, 11.16, 30.7], [2.56, 12.4, 28.58], [2.56, 9.92, 27.71], [2.55, 12.4, 25.79], [2.55, 9.92, 24.91], [1.25, 11.16, 22.76], [3.8, 11.16, 22.76], [2.51, 12.39, 20.65], [2.43, 9.93, 19.65], [0.0, 9.92, 33.78], [0.0, 7.44, 32.81], [3.83, 8.68, 30.7], [1.28, 8.68, 30.7], [0.0, 9.92, 28.58], [0.0, 7.44, 27.71], [0.0, 9.92, 25.79], [0.0, 7.44, 24.91], [3.82, 8.68, 22.77], [1.26, 8.68, 22.76], [5.06, 9.93, 20.65], [0.0, 7.44, 19.71], [0.0, 14.88, 33.78], [0.0, 12.4, 32.81], [3.83, 13.64, 30.7], [1.28, 13.64, 30.7], [0.0, 14.88, 28.58], [0.0, 12.4, 27.71], [0.0, 14.88, 25.79], [0.0, 12.4, 24.91], [3.82, 13.64, 22.76], [1.27, 13.64, 22.77], [0.0, 14.88, 20.66], [4.98, 12.39, 19.64]], "largest_force_eV_per_A": 0.013}, "notes_on_the_results": {"warnings": ["HfSiS has few states at its Fermi level, which its faces, strain or doping can therefore move, and it's calculated without spin–orbit coupling."]}, "run_times": ["structure search with the learned potential PET-MAD and D3 (136 atoms): 205 s on 16 vCPUs (AMD EPYC).", "r²SCAN+rVV10 relaxation of a slab in our DFT code, 7 runs (64 to 136 atoms): 70 to 797 s each on 16 vCPUs (AMD EPYC, Intel Xeon).", "r²SCAN+rVV10 single point of a slab in our DFT code, 3 runs (136 atoms): 310 to 443 s each on 60 vCPUs (AMD EPYC, Intel Xeon).", "r²SCAN+rVV10 single point of a slab in our DFT code, 4 runs (64 to 72 atoms): 179 to 307 s each on 16 vCPUs (Intel Xeon)."]}